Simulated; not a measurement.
{"material": "amorphous SiO₂/largely crystalline HfO₂ with an oxide layer of 50% Al and 50% Ti, at 3.6×10¹⁴ cations/cm²", "family": "thinner and thicker dipole layers between amorphous silica and largely crystalline hafnia", "design": {"dopant": "Al", "codopant": "Ti", "share": 50, "cations": 4}, "added_cations_1e14_per_cm2": {"Al": 1.81, "Ti": 1.81}, "method": "Learned potentials made this structure. NEP89 quenched the two films, and PET-MAD relaxed them, and then, with every mass set to 25 u, melted the middle of the stack at 5000 K, held it at 3200 K for 4.5 ps, cooled it to 1400 K in 9 ps and then to 100 K, and relaxed it. r²SCAN at 500 eV (PAW, Γ point, dipole correction) then relaxed it for up to 12 steps, towards 0.12 eV/Å. Atoms tagged 0 stayed where the potentials put them, and those tagged 2 moved as one body. The undoped stacks' and crystalline oxides' values were calculated beforehand in the DFT code, with the same PAW files. A threshold shift is the vacuum step of a blank, which is the same stack with a layer of HfO₂, less this stack's. The blank's layer has as many cations as this one. What HSE06 adds to the blank is taken from a blank with eight. No cell was tested for whether bonds still join the silica to the hafnia.", "check_against_measurements": "At this dose the method failed its check. With La, Al and Y, mean shifts from the blank were 0.165 V off, where predicting no shift gives 0.166, though the three came out in the measured order. From the stack with no layer, which wasn't the check's zero, they were 0.05 V off. The measured values were interpolated or scaled from other doses, and the other elements and quantities are unchecked at this one. Measured with Al alone, in other stacks: +40 mV for each 10¹⁴/cm² (Suarez-Segovia et al., IEEE Electron Device Letters), and +0.12 V for 0.56 nm of its oxide (Zheng et al., IEEE Transactions on Electron Devices, 2022). Measured with Ti alone, in other stacks: about +0.25 V for 1 nm of its oxide (Maeng et al., Applied Physics Letters 96, 082905, 2010).", "limits": "There is no silicon channel, gate metal or fixed charge, and the layer was put at the interface by hand. The potentials have no explicit long-range electrostatics. PET-MAD's energies favour large dipoles more than r²SCAN's do, so it probably exaggerates differences between layers. The slab's free faces can set its gap. The melt's height is fixed by an assumed volume for each oxide, which the added thickness mostly repeats.", "note": "This is one small glass. Its step scatters from glass to glass by 0.6 to 1.2 V, depending on the layer, so only the mean of many is a prediction. A state's shares are as the DFT code divides it among the atoms, and another division would give other shares.", "zero_of_the_shifts": "The blank only adds HfO₂ to HfO₂, which should shift nothing, yet its vacuum step lies 0.21 ± 0.05 V from that of the stack with no layer, for an unknown cause. So the zero of these shifts is unsure by about that much, and those from the blank were mostly more negative than the measured ones.", "threshold_shift_of_all_cells_V": {"mean": 0.027, "standard_error": 0.071, "cells": 127, "mean_from_the_stack_with_no_layer": 0.244}, "r2SCAN": {"vacuum_step_hafnia_less_silica_eV": -1.06, "slab_gap_eV": 2.918, "highest_filled_state_shares": {"O": 0.95, "Si": 0.0, "Hf": 0.05, "Al": 0.0, "Ti": 0.0}, "lowest_empty_state_shares": {"O": 0.19, "Si": 0.02, "Hf": 0.01, "Al": 0.0, "Ti": 0.78}, "threshold_shift_V": 0.253, "largest_force_left_eV_per_angstrom": 0.079, "dopants": {"Al": {"effective_coordination_number": 3.9, "oxygen_bond_angstrom": 1.765, "share_of_its_oxygens_on_Si": 0.25, "share_of_its_oxygens_on_Hf": 0.88}, "Ti": {"effective_coordination_number": 4.4, "oxygen_bond_angstrom": 1.887, "share_of_its_oxygens_on_Si": 0.3, "share_of_its_oxygens_on_Hf": 0.8}}, "Si_O_Si_bridges": 44, "oxygens_on_one_Si": 8, "O_O_bonds": 0}, "HSE06_on_that_structure": {"vacuum_step_hafnia_less_silica_eV": -1.174, "slab_gap_eV": 4.287}, "structure_from_the_learned_potentials": {"cell_angstrom": [10.5, 10.5, 28.0], "elements": "O Si Si O O Si Si O O Si O O Si O O O O O Si O O O O O O O O O Si O O Si O O O Si Si O O O Si O O O Si O O Si O O Si Si Si O Si O O O O Si O O Si Si Si O Si Si O O O O Hf Hf O Hf Hf O O O Hf Hf O O O O O O O O O O Hf O O O Hf Hf Hf O O O O O O Hf O Hf O O O O O O O O O Hf Hf Hf O O O Hf O O O Hf O O Hf Hf Hf O O Hf O O Hf O O Hf O Hf O Al O O Ti O Ti O O O Al", "tags": "10001011111010010011000010101010111011110000100001011100011010100010011012111211221212221212222112122111222112121122222121111112121121222211112211111111111", "positions_angstrom": [[10.073, 10.492, 10.288], [2.773, 7.508, 6.361], [5.548, 6.995, 7.165], [3.584, 1.217, 8.106], [2.344, 2.382, 10.152], [3.217, 6.475, 8.872], [10.113, 4.889, 10.896], [1.133, 4.482, 11.273], [3.934, 0.32, 10.659], [1.316, 0.915, 13.376], [8.185, 2.481, 9.491], [2.497, 7.604, 7.961], [1.891, 3.083, 11.548], [8.548, 8.969, 6.203], [0.393, 4.509, 6.94], [9.255, 0.159, 15.816], [6.854, 7.806, 7.677], [10.115, 5.268, 9.303], [3.699, 1.604, 9.688], [0.425, 10.096, 13.364], [9.142, 8.653, 8.774], [6.147, 5.694, 6.404], [2.276, 0.732, 5.974], [8.913, 0.657, 7.74], [3.26, 5.64, 13.684], [10.33, 0.14, 5.596], [8.346, 0.141, 12.534], [8.212, 4.478, 7.647], [8.687, 10.041, 11.063], [4.796, 1.503, 5.824], [9.272, 3.601, 11.4], [2.027, 4.667, 6.894], [2.834, 6.69, 10.416], [0.901, 2.03, 12.308], [4.94, 2.539, 10.102], [0.05, 9.358, 9.194], [5.419, 4.076, 9.952], [2.888, 0.488, 13.22], [5.049, 9.826, 13.078], [0.86, 7.438, 12.307], [6.69, 4.342, 7.104], [7.545, 0.778, 5.48], [4.416, 7.71, 6.209], [2.776, 3.269, 6.484], [3.797, 10.131, 12.102], [5.593, 3.934, 8.246], [2.401, 5.958, 5.926], [9.656, 5.201, 7.755], [9.346, 6.672, 7.144], [6.956, 2.345, 11.941], [8.824, 0.057, 6.208], [4.16, 4.546, 12.812], [9.702, 7.486, 12.355], [1.042, 8.409, 9.983], [1.202, 10.078, 6.301], [2.55, 5.073, 8.382], [4.798, 6.534, 8.526], [9.389, 6.012, 11.789], [4.594, 4.846, 11.194], [6.364, 1.635, 6.237], [6.923, 4.461, 10.433], [6.475, 1.238, 7.819], [7.824, 3.206, 10.88], [3.366, 1.736, 6.591], [7.773, 1.135, 8.803], [0.888, 9.844, 7.892], [1.934, 7.812, 11.162], [8.456, 7.984, 7.469], [6.737, 3.186, 5.992], [5.402, 4.127, 13.766], [7.524, 0.035, 10.006], [1.851, 8.677, 5.708], [4.784, 7.504, 17.37], [4.725, 2.233, 22.094], [6.23, 7.239, 18.663], [8.161, 7.45, 18.632], [1.286, 8.728, 18.389], [2.974, 1.085, 22.518], [9.313, 7.878, 13.863], [10.024, 4.554, 18.79], [2.972, 10.151, 20.991], [6.477, 10.149, 20.989], [1.001, 9.774, 16.706], [4.724, 3.486, 20.512], [1.482, 5.047, 16.83], [6.477, 8.776, 22.459], [9.975, 8.776, 22.47], [8.236, 8.738, 20.508], [4.526, 7.595, 15.316], [2.972, 6.338, 22.52], [6.518, 4.613, 18.942], [4.725, 0.762, 20.703], [9.972, 4.896, 20.995], [8.224, 6.014, 20.7], [6.476, 1.084, 22.517], [2.912, 10.117, 18.859], [4.105, 9.558, 14.929], [4.724, 7.484, 22.091], [2.728, 6.553, 15.377], [1.216, 8.738, 20.508], [8.227, 3.488, 20.51], [9.977, 10.006, 18.894], [6.539, 0.142, 18.755], [4.266, 5.586, 16.759], [1.224, 0.765, 20.702], [2.971, 4.897, 20.998], [4.723, 6.011, 20.705], [1.299, 3.728, 18.372], [2.792, 7.647, 17.591], [6.476, 3.526, 22.465], [8.059, 2.544, 14.435], [8.226, 0.765, 20.699], [4.197, 2.303, 17.868], [10.375, 7.244, 18.247], [1.223, 3.487, 20.515], [2.97, 8.777, 22.459], [6.474, 6.336, 22.518], [8.226, 2.232, 22.093], [6.474, 4.898, 20.994], [0.083, 8.976, 14.948], [4.725, 8.736, 20.508], [9.565, 4.135, 16.21], [0.551, 6.991, 15.589], [4.792, 4.132, 18.068], [8.883, 8.46, 11.352], [3.402, 0.524, 16.182], [0.923, 2.078, 17.356], [8.226, 7.484, 22.09], [8.577, 2.072, 17.44], [9.97, 3.524, 22.469], [8.41, 0.054, 17.807], [9.626, 2.192, 15.682], [1.221, 7.485, 22.092], [2.995, 4.613, 18.935], [9.971, 6.332, 22.52], [9.975, 10.146, 20.993], [9.974, 1.081, 22.52], [1.222, 6.012, 20.704], [4.586, 0.401, 18.073], [8.367, 5.947, 17.32], [3.122, 3.296, 12.568], [8.099, 4.004, 17.87], [2.974, 3.527, 22.47], [1.223, 2.231, 22.097], [6.417, 3.669, 16.602], [1.743, 0.858, 16.437], [5.83, 1.431, 14.592], [1.052, 1.561, 14.886], [10.315, 5.888, 16.838], [8.089, 8.727, 17.22], [7.16, 1.257, 13.342], [3.007, 8.771, 11.843], [5.156, 9.438, 16.776], [2.312, 8.57, 14.769], [6.232, 3.146, 14.946]]}, "structure_after_r2SCAN": {"cell_angstrom": [10.5, 10.5, 28.0], "elements": "O Si Si O O Si Si O O Si O O Si O O O O O Si O O O O O O O O O Si O O Si O O O Si Si O O O Si O O O Si O O Si O O Si Si Si O Si O O O O Si O O Si Si Si O Si Si O O O O Hf Hf O Hf Hf O O O Hf Hf O O O O O O O O O O Hf O O O Hf Hf Hf O O O O O O Hf O Hf O O O O O O O O O Hf Hf Hf O O O Hf O O O Hf O O Hf Hf Hf O O Hf O O Hf O O Hf O Hf O Al O O Ti O Ti O O O Al", "tags": "10001011111010010011000010101010111011110000100001011100011010100010011012111211221212221212222112122111222112121122222121111112121121222211112211111111111", "positions_angstrom": [[10.079, 10.529, 10.246], [2.773, 7.508, 6.361], [5.548, 6.995, 7.165], [3.584, 1.217, 8.106], [2.442, 2.51, 10.085], [3.217, 6.475, 8.872], [10.148, 4.912, 10.896], [1.173, 4.543, 11.259], [3.929, 0.28, 10.448], [1.563, 0.952, 13.221], [8.275, 2.47, 9.458], [2.497, 7.604, 7.961], [1.978, 3.173, 11.49], [8.548, 8.969, 6.203], [0.393, 4.509, 6.94], [9.615, 0.219, 15.523], [6.854, 7.806, 7.677], [10.115, 5.268, 9.303], [3.745, 1.659, 9.638], [0.69, 10.124, 13.171], [9.142, 8.653, 8.774], [6.147, 5.694, 6.404], [2.276, 0.732, 5.974], [8.913, 0.657, 7.74], [3.577, 5.767, 13.505], [10.33, 0.14, 5.596], [8.431, 0.114, 12.528], [8.212, 4.478, 7.647], [8.732, 10.038, 11.038], [4.796, 1.503, 5.824], [9.309, 3.623, 11.418], [2.027, 4.667, 6.894], [2.839, 6.689, 10.41], [1.023, 2.052, 12.189], [5.027, 2.511, 10.093], [0.05, 9.358, 9.194], [5.493, 4.055, 9.92], [3.146, 0.578, 13.02], [5.396, 10.079, 12.703], [0.968, 7.507, 12.318], [6.69, 4.342, 7.104], [7.545, 0.778, 5.48], [4.416, 7.71, 6.209], [2.776, 3.269, 6.484], [3.968, 10.164, 11.907], [5.593, 3.934, 8.246], [2.401, 5.958, 5.926], [9.656, 5.201, 7.755], [9.346, 6.672, 7.144], [6.97, 2.262, 11.78], [8.824, 0.057, 6.208], [4.322, 4.556, 12.712], [9.804, 7.524, 12.356], [1.112, 8.505, 10.019], [1.202, 10.078, 6.301], [2.55, 5.073, 8.382], [4.798, 6.534, 8.526], [9.48, 6.048, 11.808], [4.663, 4.864, 11.083], [6.364, 1.635, 6.237], [6.999, 4.448, 10.386], [6.475, 1.238, 7.819], [7.895, 3.196, 10.84], [3.366, 1.736, 6.591], [7.773, 1.135, 8.803], [0.888, 9.844, 7.892], [2.036, 7.871, 11.163], [8.456, 7.984, 7.469], [6.737, 3.186, 5.992], [5.548, 3.99, 13.598], [7.533, 0.032, 10.011], [1.851, 8.677, 5.708], [5.304, 7.623, 17.067], [5.26, 2.315, 21.777], [6.782, 7.35, 18.321], [8.713, 7.492, 18.321], [1.774, 8.793, 18.1], [3.509, 1.166, 22.201], [9.437, 7.956, 13.851], [10.512, 4.62, 18.455], [3.506, 10.232, 20.674], [7.012, 10.231, 20.672], [1.361, 9.836, 16.451], [5.259, 3.568, 20.195], [1.968, 5.137, 16.484], [7.012, 8.858, 22.142], [10.51, 8.857, 22.153], [8.77, 8.82, 20.19], [4.991, 7.773, 15.036], [3.507, 6.419, 22.202], [7.066, 4.723, 18.63], [5.26, 0.843, 20.386], [10.507, 4.977, 20.678], [8.759, 6.096, 20.382], [7.01, 1.166, 22.2], [3.411, 10.172, 18.573], [4.529, 9.755, 14.755], [5.259, 7.565, 21.774], [3.149, 6.752, 15.18], [1.751, 8.819, 20.19], [8.762, 3.57, 20.193], [10.488, 10.087, 18.606], [7.047, 0.208, 18.466], [4.811, 5.73, 16.481], [1.758, 0.846, 20.385], [3.506, 4.978, 20.68], [5.258, 6.093, 20.387], [1.827, 3.844, 18.078], [3.279, 7.735, 17.269], [7.011, 3.607, 22.148], [8.098, 2.418, 14.126], [8.761, 0.846, 20.382], [4.758, 2.421, 17.551], [10.896, 7.283, 17.938], [1.758, 3.568, 20.198], [3.505, 8.858, 22.142], [7.009, 6.418, 22.2], [8.761, 2.313, 21.775], [7.009, 4.979, 20.677], [0.331, 9.057, 14.787], [5.26, 8.818, 20.19], [10.018, 4.132, 15.819], [0.973, 7.092, 15.292], [5.329, 4.258, 17.769], [8.968, 8.464, 11.327], [3.737, 0.593, 16.017], [1.531, 2.115, 17.327], [8.761, 7.565, 21.773], [8.995, 2.124, 17.068], [10.505, 3.605, 22.152], [8.899, 0.125, 17.544], [9.757, 2.236, 15.189], [1.756, 7.566, 21.774], [3.526, 4.731, 18.622], [10.506, 6.414, 22.202], [10.509, 10.227, 20.675], [10.509, 1.162, 22.203], [1.757, 6.094, 20.386], [5.059, 0.527, 17.824], [8.873, 5.996, 16.975], [3.189, 3.38, 12.527], [8.613, 4.063, 17.563], [3.509, 3.608, 22.153], [1.758, 2.312, 21.78], [6.874, 3.732, 16.317], [2.076, 0.936, 16.231], [5.947, 1.306, 14.575], [1.328, 1.619, 14.711], [10.785, 5.919, 16.494], [8.715, 8.783, 16.908], [6.952, 1.014, 13.042], [3.226, 8.759, 11.785], [5.635, 9.586, 16.522], [2.763, 8.739, 14.575], [6.484, 3.061, 14.75]]}, "run_times": ["melt and quench of 2 cells with the learned potential PET-MAD, 64 runs (155 atoms): 1,878 to 4,129 s each on 4 vCPUs (AMD EPYC, Intel Xeon).", "r²SCAN relaxation, 128 runs (155 atoms): 105 to 705 s each on 16 vCPUs (AMD EPYC, Intel Xeon).", "HSE06 single point, 4 runs (155 atoms): 358 to 824 s each on 16 vCPUs (AMD EPYC, Intel Xeon)."]}